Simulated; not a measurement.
{"formula": "MgVSiO5", "space_group": "P1", "property": "piezoelectric response", "method": {"name": "r²SCAN+U (U = 1 eV on V), from the Berry phases and stresses of strained cells, the Born charges and the vibrations at Γ, at 0 K, with those charges from Berry phases, and with the electronic permittivity in HSE06, in its magnetic order", "program": "dft", "known_error": "In our tests of r²SCAN on three crystals like wurtzite, d₃₃ was 2 to 20% from the measured one, and a soft crystal's coefficients, or those whose electrons' and atoms' parts largely cancel, can be much further off; none of those tests was on a magnet."}, "notes": ["Perturbation theory here doesn't take r²SCAN with spin, so the electronic permittivity, on which k² and g rest in part, is HSE06's. In our tests HSE06's electronic permittivity was 5% below the measured one in MnO, and 7 to 25% below PBEsol+U's in four oxides.", "The coefficients are the independent ones of one domain, in Voigt's notation, with x along a and y in the plane of a and b. e is for a held strain, and d for a free crystal. Both change sign in the inverted crystal.", "The remaining notes are on the crystal's structure and ground state.", "r²SCAN+U can choose the wrong magnetic order, or give one to a crystal that really has none.", "A U can give moments to a compound with one d electron that really has none, as it does the metal SrVO₃, and VO₂, whose ions really pair."], "caution": "The crystal's structure or ground state is in some doubt; see the notes after the results.", "structure": {"cell": {"a": 5.083, "b": 5.325, "c": 6.952, "alpha": 104.85, "beta": 101.59, "gamma": 107.94}, "sites": [["Mg", "1a", 0, 0, 0], ["Mg", "1a", 0.2895, 0.6078, 0.4971], ["V", "1a", 0.6307, 0.287, 0.2165], ["V", "1a", 0.6653, 0.2714, 0.7106], ["Si", "1a", 0.3446, 0.6012, 0.934], ["Si", "1a", 0.9569, 0.9516, 0.4463], ["O", "1a", 0.0712, 0.4888, 0.7217], ["O", "1a", 0.2538, 0.0436, 0.6333], ["O", "1a", 0.3334, 0.3871, 0.0665], ["O", "1a", 0.3471, 0.8992, 0.0738], ["O", "1a", 0.5449, 0.3568, 0.443], ["O", "1a", 0.63, 0.6429, 0.8505], ["O", "1a", 0.6799, 0.9262, 0.5355], ["O", "1a", 0.7517, 0.2213, 0.9415], ["O", "1a", 0.9424, 0.6478, 0.3051], ["O", "1a", 0.9531, 0.1491, 0.2986]], "relaxed_in": "r²SCAN+U (U = 1 eV on V)", "starting_structure": "a calculated one from the Materials Project"}, "values": {"largest_longitudinal_e_C_per_m2": 2.92, "largest_longitudinal_d_pC_per_N": 21.7, "largest_shear_d_pC_per_N": 30.5, "size_of_hydrostatic_d_pC_per_N": 17.0, "largest_longitudinal_g_mV_m_per_N": 105, "largest_thickness_coupling_k2_percent": 24.0, "largest_shear_thickness_coupling_k2_percent": 15.6, "largest_clamped_film_e31f_C_per_m2": 1.82, "largest_harvesting_figure_GPa": 24.7, "e_C_per_m2": {"e11": -0.37, "e12": 0.22, "e13": -0.66, "e14": 0.35, "e15": 0.05, "e16": 0.29, "e21": 0.05, "e22": 0.27, "e23": -0.28, "e24": 0.11, "e25": 0.17, "e26": 0.42, "e31": 0.51, "e32": 0.46, "e33": 2.28, "e34": -0.57, "e35": -0.89, "e36": 0.59}, "d_pC_per_N": {"d11": -1.5, "d12": 3.2, "d13": -3.6, "d14": 4.1, "d15": 0.3, "d16": 5.0, "d21": 0.1, "d22": 2.7, "d23": -1.9, "d24": 1.1, "d25": 0.3, "d26": 7.5, "d31": 2.7, "d32": 0.2, "d33": 14.0, "d34": -6.4, "d35": -22.5, "d36": 21.1}}, "ground_state": {"method": "r²SCAN+U", "program": "dft", "energy_above_hull_meV_per_atom": 46, "magnetic_order": "antiferromagnetic", "kind_of_order_is_decided_in_this_method": false}, "notes_on_the_results": {"notes": ["Elastic constants, with the atoms free and no field: C₁₁ = 283, C₁₂ = 110, C₁₃ = 71.5, C₂₂ = 265, C₂₃ = 85.7, C₃₃ = 212, C₄₄ = 85.5, C₅₅ = 76.9 and C₆₆ = 65.3 GPa, among others.", "The longitudinal e is largest in size along (x, y, z) = (−0.32, −0.21, 0.92), at +2.92 C/m². Of that, −0.22 comes from the electrons with the atoms held, and +3.14 from the atoms' shifts.", "A plate's most nearly longitudinal thickness vibration has a coupling k² of up to 24.0%, with the plate's normal along (x, y, z) = (−0.47, −0.24, 0.85). Along it, the static permittivity with the cell held is 16.7, and the stiffness against stretching is 167 GPa. A shear thickness vibration's k² is up to 15.6%, with the normal along (x, y, z) = (−0.74, 0.32, 0.60). Its motion is along (x, y, z) = (0.23, 0.82, −0.52), with an e of 1.19 C/m² in size and a stiffness at zero field of 58.9 GPa. The static permittivity along that normal is 14.6.", "In a film that its substrate holds in the plane, the transverse coefficient e₃₁,f, which is the charge on its faces for a stretch in the plane, is up to 1.82 C/m² in size, with the film's normal along (x, y, z) = (0.53, 0.12, 0.84). With that normal, e₃₁,f is +1.82 C/m² for a stretch along (x, y, z) = (0.69, 0.51, −0.51), against −0.23 for one across that. Of the +1.82, −0.16 comes from the electrons with the atoms held, and +1.98 from the atoms' shifts. The harvesting figure e₃₁,f²/ε is up to 24.7 GPa, with the normal along (x, y, z) = (0.63, 0.13, 0.77), where e₃₁,f is 1.78 C/m² in size and the film's relative permittivity is 14.5.", "In size, the largest longitudinal d is 21.7 pC/N, along (x, y, z) = (−0.41, −0.20, 0.89). The largest voltage coefficient g of a plate with electrodes on its faces, which is d over the free crystal's permittivity, both along its normal, is 105 mV m/N, along (x, y, z) = (−0.51, −0.27, 0.82). The largest shear coefficient of any cut is 30.5 pC/N in size, with the field along (x, y, z) = (0.19, 0.44, 0.88), and the shear in the plane normal to the field. The hydrostatic coefficient, which is the polarisation that an equal pressure on all sides gives, is 17.0 pC/N in size.", "For comparison, the crystal was relaxed again and calculated wholly in PBEsol, with a U of 2.4 eV on V. Its volume there is 0.3% smaller. Its gap on the k-mesh is then 1.29 eV. That gives a largest longitudinal e of 3.35 C/m² and d of 27.9 pC/N. That relaxation, and any run in PBEsol with phonons or Berry phases, count in this record's times, but not in its values.", "The remaining notes are on the crystal's structure and ground state.", "Learned potentials relaxed some other structures of this formula and put them higher, and DFT didn't calculate them, so one may still be lower.", "The magnetic order is undecided, since the lowest states are too close to rank with confidence.", "The gap depends on the order: in r²SCAN+U and on the same k-points, another state, with a net moment of 1.0 μB per formula unit, has a gap that is 0.08 eV narrower."]}, "run_times": {"this_property": ["r²SCAN+U finite-difference Γ-point phonons with their ground state (32 atoms, 72 k-points, spin-polarised): 56 min on 16 vCPUs (Intel Xeon).", "r²SCAN+U single point with Berry-phase polarisation, 110 runs (32 atoms, spin-polarised): from 53 s (140 k-points) to 4.2 min (192 k-points) on 16 vCPUs (Intel Xeon), summing to 3.6 h.", "HSE06 single point (32 atoms, 30 k-points, spin-polarised): 17 min on 16 vCPUs (Intel Xeon).", "HSE06 DFPT permittivity and Born charges with their ground state (32 atoms, 30 k-points, further k-points of its own for the field's response, spin-polarised): 10 min on 32 vCPUs (Intel Xeon).", "PBEsol+U single point, 3 runs (32 atoms, spin-polarised): from 12 s (32 k-points) to 33 s (140 k-points) on 16 vCPUs (Intel Xeon), summing to 59 s.", "PBEsol+U search for the lowest filling of the orbitals (32 atoms, 8 k-points, spin-polarised, light settings): 35 s on 4 vCPUs (Intel Xeon).", "PBEsol+U relaxation (32 atoms, 32 k-points, spin-polarised, 7 steps): 23 s on 16 vCPUs (Intel Xeon).", "PBEsol+U single point with band energies, 3 runs (32 atoms, 140 k-points, spin-polarised): from 63 s (bands at 15 k-points) to 96 s (bands at 116 k-points) on 16 vCPUs (Intel Xeon), summing to 4.0 min.", "PBEsol+U DFPT Γ-point phonons, permittivity and Born charges with their ground state (32 atoms, 72 k-points, further k-points of its own for the field's response, spin-polarised): 12 min on 16 vCPUs (Intel Xeon).", "PBEsol+U single point with Berry-phase polarisation, 13 runs (32 atoms, 140 k-points, spin-polarised): 42 to 84 s each on 16 vCPUs (Intel Xeon), summing to 15 min.", "Together these used 91 vCPU-hours."]}}